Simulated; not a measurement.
{"formula": "C7H8AgN5O3", "space_group": "P-1", "property": "spin–orbit splittings at the band edges", "method": {"name": "r²SCAN with spin–orbit coupling", "program": "dft", "known_error": "In our tests on 11 semiconductors with no atom heavier than tellurium, r²SCAN's split-off energies were typically 5% under the measured ones (in Carrier and Wei, arXiv:cond-mat/0403409), while its gaps are usually too narrow, and its spin splittings have had only one test against measurement (Sakano et al., arXiv:1205.3005)."}, "notes": ["The bands, and so the gap, were made self-consistent with spin–orbit coupling, with no atom moved.", "The crystal has an inversion, which with time reversal keeps every level twofold, so no band's spins are split.", "Coordinates of k are in the reciprocal axes of the conventional cell.", "The remaining notes are on the crystal's structure and ground state.", "r²SCAN+rVV10 puts Cu's and Ag's filled d levels too high, so such a compound's gap is typically 0.6 to 1.1 eV too narrow, and can close."], "caution": "The crystal's structure or ground state is in some doubt; see the notes after the results.", "structure": {"cell": {"a": 4.828, "b": 9.509, "c": 10.373, "alpha": 103.48, "beta": 101.58, "gamma": 97.95}, "sites": [["Ag", "2i", 0.1575, 0.4451, 0.3955], ["C", "2i", 0.0751, 0.2719, 0.6162], ["C", "2i", 0.0291, 0.7712, 0.1498], ["C", "2i", 0.1257, 0.1361, 0.7851], ["C", "2i", 0.1279, 0.6599, 0.2045], ["C", "2i", 0.2465, 0.0178, 0.8323], ["C", "2i", 0.3117, 0.1597, 0.4885], ["C", "2i", 0.29, 0.5575, 0.1338], ["O", "2i", 0.3345, 0.7066, 0.8835], ["O", "2i", 0.2764, 0.1906, 0.1606], ["O", "2i", 0.4088, 0.6401, 0.6799], ["N", "2i", 0.0746, 0.6384, 0.321], ["N", "2i", 0.1696, 0.1604, 0.666], ["N", "2i", 0.1672, 0.2724, 0.5033], ["N", "2i", 0.32, 0.0874, 0.5835], ["N", "2i", 0.4895, 0.7203, 0.8028], ["H", "2i", 0.0702, 0.7837, 0.0538], ["H", "2i", 0.1337, 0.9103, 0.7641], ["H", "2i", 0.2235, 0.0225, 0.9351], ["H", "2i", 0.1581, 0.4463, 0.0997], ["H", "2i", 0.4736, 0.0284, 0.8303], ["H", "2i", 0.3446, 0.5899, 0.0467], ["H", "2i", 0.4153, 0.1305, 0.4057], ["H", "2i", 0.4849, 0.5513, 0.2051]], "relaxed_in": "r²SCAN+rVV10", "starting_structure": "a measured one from the Crystallography Open Database"}, "values": {"r²SCAN_gap_without_the_coupling_eV": 2.12, "r²SCAN_gap_with_the_coupling_eV": 2.1, "valence_top_at": "near k = (0.38, 0.12, −0.5)", "conduction_bottom_at": "zone-boundary point k = (0.5, 0, −0.5)", "valence_spin_splitting_meV": 0, "valence_spin_splitting_coefficient_α_eV_Å": 0, "conduction_spin_splitting_meV": 0, "conduction_spin_splitting_coefficient_α_eV_Å": 0}, "ground_state": {"method": "r²SCAN+rVV10", "program": "dft", "energy_above_hull_meV_per_atom": 370, "magnetic_order": "none"}, "notes_on_the_results": {"notes": ["Without the coupling, neither edge is a threefold level that lies clear of the other bands, so no split-off energy is given.", "The remaining notes are on the crystal's structure and ground state.", "The crystal's relaxation moved far from the starting structure.", "Its volume ends 7% smaller than in the measured structure from which it began. The calculation leaves out thermal and zero-point expansion."]}, "run_times": {"this_property": ["r²SCAN single point, 2 runs (48 atoms): 8 s (20 k-points) and 23 s (96 k-points) on 16 vCPUs (Intel Xeon).", "r²SCAN single point with band energies, 3 runs (48 atoms, 20 k-points): from 10 s (bands at 15 k-points) to 27 s (bands at 69 k-points) on 16 vCPUs (Intel Xeon), summing to 52 s.", "r²SCAN+SOC single point with band energies (48 atoms, 20 k-points, with a search for the band edges over many further k-points): 18 s on 16 vCPUs (Intel Xeon).", "Together these used 27 vCPU-minutes."]}}